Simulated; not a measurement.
{"formula": "CuV2S4", "space_group": "Fd-3m", "property": "magnetic moments under pressure", "method": {"name": "r²SCAN, from cells of slightly less and more volume with the shape and atoms relaxed, at 0 K", "program": "dft", "known_error": "In our tests of r²SCAN on three strongly magnetic metals, the net moment's fall with pressure was within 12% of the measured one in two of them, but three times too small in YFe₂, and in 29 crystals whose d ln m/d ln V was 1 or more, another meta-GGA found no magnetic order in half, and typically differed by a factor of two in the rest."}, "notes": ["The remaining notes are on the crystal's structure and ground state.", "A real form can lie above another if it is made at high pressure or temperature. DFT can also misrank two forms, as r²SCAN puts rutile above anatase, and hcp Co above bcc.", "Without a U, r²SCAN can turn an insulating sulfide or selenide with moments into a metal, as r²SCAN did GaV₄S₈ in our tests, though most such metals had no gap in HSE06 either.", "r²SCAN can give a metal moments that are too large, or that the real one lacks, and can choose the wrong order."], "caution": "Some of these results are doubtful; see the notes after them.", "values": {"log_moment_slope_with_log_volume": 0.96, "hydrostatic_bulk_modulus_GPa": 102}, "structure": {"origin_choice": 2, "cell": {"a": 9.857}, "sites": [["Cu", "8a", 0.125, 0.125, 0.125], ["V", "16d", 0.5, 0.5, 0.5], ["S", "32e", 0.2557, 0.2557, 0.2557]], "relaxed_in": "r²SCAN", "starting_structure": "a calculated one from the Materials Project"}, "ground_state": {"method": "r²SCAN", "program": "dft", "energy_above_hull_meV_per_atom": 20, "magnetic_order": "ferromagnetic"}, "notes_on_the_results": {"notes": ["With 2% less and more volume (steps of 0.02 in ln V), and the shape and atoms relaxed, in the same magnetic order, the pressure changes by +2.13 and −1.94 GPa, which is a bulk modulus of 102 GPa.", "The integral of the spin density's size, which is 0.59 μB per atom, changes by −1.90% when squeezed and by +1.94% when stretched, so d ln m/d ln V is 0.96. The net moment doesn't change.", "Its elastic constants didn't settle whether the structure is mechanically stable, and these results are for it with its symmetry kept.", "The remaining notes are on the crystal's structure and ground state.", "Another structure of this formula, one from the Materials Project in space group F-43m, lies 7 meV per atom below the crystal.", "The V ions lie on a symmetry axis and, by a rough count from the net moment, may have their d level partly filled, and no run started from a Jahn–Teller distortion that alternates from ion to ion. So r²SCAN could have missed a gap that needs such a distortion, or an order of the orbitals or charges."]}, "run_times": {"this_property": ["r²SCAN relaxation in a fixed cell, 3 runs (14 atoms, 7×7×7 k-mesh, spin-polarised): from 12 s (1 step) to 21 s (3 steps) on 16 vCPUs (AMD EPYC), summing to 47 s."]}}